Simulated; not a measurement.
{"formula": "ScPdCuSi2", "space_group": "I-4m2", "property": "orbital make-up of the electronic states", "method": {"name": "r²SCAN, with Löwdin's projections of the states", "program": "our DFT code", "known_error": "In our tests on 61 crystals, our DFT code and VASP agreed within 0.05 eV on a centre and 1 point on a share nine times in ten, but another choice of orbitals often changes a share by 10 to 60% of itself, and typically moves a centre by 0.1 eV, or by 0.3 for an early metal's d and 0.7 for a metal's p."}, "notes": ["Our DFT code projects the states on free atoms' orbitals, made orthogonal by Löwdin's method, and our own script averages over energy, so counts and shares are approximate.", "A shell's centre is the mean energy of the middle 80% of its filled states, over all its element's atoms, and its marks are the means around their 10% and 90% points. Its count includes its share of the bonds, so a formally empty shell has one too.", "Energies are from the Fermi level, and states are counted down to −12 eV, or −17 for Sc 3d and Si 3p. A shell may have gaps between its marks, so its centre is a mean and needn't be a level. Weight in a distant band can pull a mark far out, and the centre too.", "Densities of states are of both spins, and are converged to about 5%, except beside narrow peaks and in dips. Those at the Fermi level are averaged over about 0.1 eV, so beside a steep edge they take in its tail.", "The rest of the states lies in shells that aren't named, such as most elements' outer s, or in no orbital, as between the atoms. Most metals' empty p shells aren't projected on, so their neighbours' counts and shares take in part of that weight.", "The d shell of Sc is wide enough to take in part of the neighbours' states, so its weight in the filled states and at the Fermi level can be too high."], "values": {"filled_shells": {"Sc 3d": {"electrons_per_atom": 1.9, "centre_eV": -2.05, "lower_mark_eV": -6.6, "upper_mark_eV": -0.3}, "Pd 4d": {"electrons_per_atom": 9.3, "centre_eV": -4.26, "lower_mark_eV": -6.1, "upper_mark_eV": -2.0}, "Cu 3d": {"electrons_per_atom": 9.7, "centre_eV": -3.64, "lower_mark_eV": -4.9, "upper_mark_eV": -2.4}, "Si 3p": {"electrons_per_atom": 3.2, "centre_eV": -3.82, "lower_mark_eV": -7.1, "upper_mark_eV": -0.8}}, "states_at_the_fermi_level_per_eV_per_atom": 0.31, "mean_states_per_eV_per_atom_in_ranges_from_the_fermi_level": {"−1.5 to 0 eV": 0.51, "−0.3 to 0 eV": 0.34, "0 to 0.3 eV": 0.32, "0 to 1.5 eV": 0.27}, "shares_at_the_fermi_level_percent": {"Sc 3d": 37, "Si 3p": 31, "Pd 4d": 12, "Cu 3d": 8, "the rest": 13}, "states_at_the_fermi_level_per_eV_per_atom_of_its_element": {"Sc 3d": 0.57, "Pd 4d": 0.18, "Cu 3d": 0.12, "Si 3p": 0.24}}, "structure": {"cell": {"a": 3.876, "c": 10.164}, "sites": [["Sc", "2a", 0, 0, 0], ["Pd", "2c", 0, 0.5, 0.25], ["Cu", "2d", 0, 0.5, 0.75], ["Si", "4e", 0, 0, 0.3886]], "relaxed_in": "r²SCAN", "starting_structure": "a calculated one from the Alexandria database"}, "ground_state": {"method": "r²SCAN", "program": "our DFT code", "energy_above_hull_meV_per_atom": 0, "magnetic_order": "none"}, "notes_on_the_results": {"notes": ["Within 1.5 eV of the Fermi level the density of states, per eV and atom and averaged over about 0.1 eV, is highest (0.65) at −0.85 eV. Within 1.5 eV of the Fermi level it is lowest (0.19) at +1.45 eV."]}, "run_times": {"this_property": ["Our DFT code, r²SCAN single point with density of states (5 atoms, 10×10×10 k-mesh, 18×18×18 k-mesh for the density of states): 49 s on 4 vCPUs (AMD EPYC)."]}}